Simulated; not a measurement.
{"material": "amorphous Hf₂La₂O₇ on Si₃Ge", "family": "amorphous insulators on silicon, germanium and other cubic channels", "design": {"channel": "Si3Ge", "host": "Hf", "guest": "La", "share": 0.5, "nitrogen": 0}, "what": "one periodic stack of amorphous Hf₂La₂O₇ and Si₃Ge(001), with two interfaces", "formula": "Hf20La20Ge24O86Si64", "method": "A stack is periodic, with two abrupt interfaces on Si₃Ge(001), and has no native oxide, interlayer, hydrogen or fixed charge. The insulator has just enough extra anions to take the electrons of the faces' cut bonds. The channel is an unstrained, ordered cell of eight atoms, and not a random alloy. The insulator was melted and quenched between the faces by the learned potential PET-MAD, with every mass set to 25 u, under restraints that keep the channel whole, its back bonds free of anions, the anions apart and the film unpolarised. Then r²SCAN relaxed it for up to about eight steps at one k-point, with the channel's inner planes held, and lined up the two sides by the potentials at their atoms. The insulator's edges are medians over 6 cells of the glass alone, which PET-MAD quenched and r²SCAN relaxed. They are from PBE0 with 1/ε∞ of exact exchange, in one snapshot of PET-MAD's zero-point and 300 K vibrations. The channel's edges are HSE06's at r²SCAN's lattice, with the valence edge raised as spin–orbit coupling raises r²SCAN's. The code is our DFT code, but for the channel's lattice and spin–orbit shift and the glass's ε∞, which are VASP's.", "check_against_measurements": {"summary": "This method failed its check, against internal photoemission from one group on 12 channels and photoemission from seven groups on silicon. Between channels, a change in the insulator's conduction edge over the channel's valence edge was 0.68 eV off (root mean square), where 0.5 was allowed and predicting no change gives 0.70. A change of insulator was 0.69 eV off for electrons, against 0.64, and 0.87 for holes, against 0.92. Without silica, both were about twice as far off as predicting no change. Against internal photoemission, the conduction edges of insulators other than silica lay 0.5 eV too low on silicon, on average, and 0.5 eV too high on germanium. Barriers for holes were 0.7 eV too high on average, and Al₂O₃'s and HfO₂'s on silicon 0.9 to 2.3 eV too high. Nine of the alloy channels weren't compared, SiGe among them. The channel's gap, which the barrier for electrons subtracts, is unchecked, as are the density, the permittivity and the bonds.", "properties": {}}, "caveats": ["The potential feels no long-range field, and it sets where the ions near the interface end up, and so the interface's dipole. Melting eight pairs again in r²SCAN moved their mean barriers by up to 0.7 eV, and the standard errors leave that out.", "A stack has a gap if r²SCAN gives it over 0.3 eV at its one k-point. The others are averaged in, and the mean is unsound if they are the majority.", "By our own rule, a cell is partly crystallised if its cations' strongest Bragg peak is over half a perfect crystal's. Glassy ones have 0.15 to 0.4 of it, and some lie between.", "The hybrid's gaps of these glasses can miss those of real films by about 2 eV either way. Silica's is 9.9 eV against a measured 8.9 (Afanas'ev and Stesmans, 2000)."], "against_photoemission": "This very pair wasn't compared. In the check's Al₂Hf₂O₇ on Si, the insulator's conduction edge over the channel's valence edge is 0.76 eV below one group's measured value, and the barrier for holes is 1.77 eV above one group's measured value. In the check's AlLaO₃ on Si, the insulator's conduction edge over the channel's valence edge is within 0.1 eV of one group's measured value, and the barrier for holes is 0.36 eV above what follows from that group's gap of the insulator. In the check's HfO₂ on Si, the insulator's conduction edge over the channel's valence edge is 0.65 eV below the median of 3 series of measurements (whose values span 0.1 eV), and the barrier for holes is 1.12 eV above the median of 6 series of measurements (whose values span 0.6 eV). In the check's Hf₀.₇Si₀.₃O₂ on Si, the insulator's conduction edge over the channel's valence edge is 0.37 eV below the median of 2 series of measurements (whose values span 0.5 eV), and the barrier for holes is 1.20 eV above the median of 2 series of measurements (whose values span 0.6 eV). In the check's Hf₀.₉Si₀.₁O₂ on Si, the insulator's conduction edge over the channel's valence edge is 0.25 eV below one group's measured value, and the barrier for holes is 0.63 eV above one group's measured value. In the check's LaLuO₃ on Si, the insulator's conduction edge over the channel's valence edge is 0.12 eV below one group's measured value, and the barrier for holes is 0.21 eV above what follows from that group's gap of the insulator. In the check's LaScO₃ on Si, the insulator's conduction edge over the channel's valence edge is 0.18 eV below one group's measured value, and the barrier for holes is within 0.1 eV of what follows from that group's gap of the insulator. This design may miss by another amount.", "this_stack": {"electron_barrier_ev": 1.911, "hole_barrier_ev": 2.942, "r2scan_gap_at_one_k_point_ev": 1.175}, "mean_of_all_stacks": {"electron_barrier_ev": 1.914, "hole_barrier_ev": 2.938, "percent_with_a_gap": 90.0}, "partly_crystallised": false, "strongest_bragg_peak_of_the_cations": 0.252, "mean_atom_of_the_channel_faces": {"bonds_to_insulator_anions": 2.0, "bonds_to_insulator_cations": 0.0, "bonds_along_the_face": 0.0, "share_with_under_four_bonds": 0.062}, "largest_force_left_ev_angstrom": 0.694, "quench_ps": 13.8, "structure_from_learned_potential": {"lattice_angstrom": [[10.99, 0.0, 0.0], [0.0, 10.99, 0.0], [0.0, 0.0, 31.093]], "sites_fractional": [["Si", 0.9816, 0.9707, 0.4468], ["Si", 0.2762, 0.2527, 0.4459], ["Si", 0.9763, 0.4839, 0.445], ["Si", 0.2791, 0.7643, 0.4457], ["Si", 0.4819, 0.9786, 0.4431], ["Si", 0.7627, 0.2766, 0.4373], ["Si", 0.4798, 0.4709, 0.4408], ["Si", 0.7729, 0.7641, 0.4486], ["Ge", 0.1243, 0.3666, 0.4048], ["Si", 0.3773, 0.1194, 0.398], ["Ge", 0.1254, 0.8653, 0.4025], ["Si", 0.3788, 0.6236, 0.3997], ["Ge", 0.6183, 0.3728, 0.3937], ["Si", 0.8777, 0.1205, 0.4018], ["Ge", 0.6261, 0.8651, 0.4021], ["Si", 0.8787, 0.6294, 0.4004], ["Si", 0.9999, 0.2468, 0.356], ["Ge", 0.2461, 0.9978, 0.3545], ["Si", 0.0007, 0.7478, 0.3544], ["Ge", 0.2469, 0.4981, 0.356], ["Si", 0.4956, 0.243, 0.3519], ["Ge", 0.7477, 0.9992, 0.3557], ["Si", 0.5015, 0.7466, 0.3544], ["Ge", 0.7522, 0.5061, 0.3535], ["Si", 0.1236, 0.1264, 0.3093], ["Si", 0.3764, 0.3736, 0.3093], ["Si", 0.1236, 0.6264, 0.3093], ["Si", 0.3764, 0.8736, 0.3093], ["Si", 0.6236, 0.1264, 0.3093], ["Si", 0.8764, 0.3736, 0.3093], ["Si", 0.6236, 0.6264, 0.3093], ["Si", 0.8764, 0.8736, 0.3093], ["Si", 0.9986, 0.0014, 0.2661], ["Si", 0.2514, 0.2486, 0.2661], ["Si", 0.9986, 0.5014, 0.2661], ["Si", 0.2514, 0.7486, 0.2661], ["Si", 0.4986, 0.0014, 0.2661], ["Si", 0.7514, 0.2486, 0.2661], ["Si", 0.4986, 0.5014, 0.2661], ["Si", 0.7514, 0.7486, 0.2661], ["Ge", 0.1236, 0.3736, 0.2219], ["Si", 0.3764, 0.1264, 0.2219], ["Ge", 0.1236, 0.8736, 0.2219], ["Si", 0.3764, 0.6264, 0.2219], ["Ge", 0.6236, 0.3736, 0.2219], ["Si", 0.8764, 0.1264, 0.2219], ["Ge", 0.6236, 0.8736, 0.2219], ["Si", 0.8764, 0.6264, 0.2219], ["Si", 0.9986, 0.2486, 0.1767], ["Ge", 0.2514, 0.0014, 0.1767], ["Si", 0.9986, 0.7486, 0.1767], ["Ge", 0.2514, 0.5014, 0.1767], ["Si", 0.4986, 0.2486, 0.1767], ["Ge", 0.7514, 0.0014, 0.1767], ["Si", 0.4986, 0.7486, 0.1767], ["Ge", 0.7514, 0.5014, 0.1767], ["Si", 0.1236, 0.1264, 0.1325], ["Si", 0.3764, 0.3736, 0.1325], ["Si", 0.1236, 0.6264, 0.1325], ["Si", 0.3764, 0.8736, 0.1325], ["Si", 0.6236, 0.1264, 0.1325], ["Si", 0.8764, 0.3736, 0.1325], ["Si", 0.6236, 0.6264, 0.1325], ["Si", 0.8764, 0.8736, 0.1325], ["Si", 0.9963, 0.0039, 0.0892], ["Si", 0.2465, 0.251, 0.0854], ["Si", 0.0002, 0.4951, 0.0879], ["Si", 0.2514, 0.7494, 0.0926], ["Si", 0.4982, 0.0027, 0.0882], ["Si", 0.7504, 0.2491, 0.0884], ["Si", 0.499, 0.4979, 0.0877], ["Si", 0.7498, 0.7522, 0.0894], ["Ge", 0.1064, 0.3624, 0.0368], ["Si", 0.3736, 0.1229, 0.0421], ["Ge", 0.1327, 0.8765, 0.0497], ["Si", 0.3725, 0.6319, 0.0477], ["Ge", 0.6216, 0.3677, 0.041], ["Si", 0.89, 0.1428, 0.0449], ["Ge", 0.6229, 0.8734, 0.0431], ["Si", 0.8796, 0.6299, 0.0476], ["Si", 0.9875, 0.2749, 0.9729], ["Ge", 0.3016, 0.9419, 0.0041], ["Si", 0.0234, 0.7384, 0.0064], ["Ge", 0.2299, 0.5274, 0.0011], ["Si", 0.5155, 0.222, 0.9958], ["Ge", 0.7506, 0.0192, 0.0024], ["Si", 0.5073, 0.7305, 0.0007], ["Ge", 0.7374, 0.5252, 0.0011], ["O", 0.3062, 0.4956, 0.9522], ["O", 0.5404, 0.7249, 0.7922], ["Hf", 0.0498, 0.9747, 0.9365], ["O", 0.4269, 0.0964, 0.572], ["La", 0.4933, 0.4704, 0.9098], ["O", 0.8711, 0.3093, 0.5685], ["O", 0.3631, 0.2124, 0.703], ["Hf", 0.0256, 0.2656, 0.6068], ["O", 0.4146, 0.4933, 0.792], ["O", 0.993, 0.0954, 0.5798], ["O", 0.4235, 0.6377, 0.7138], ["O", 0.1258, 0.396, 0.5876], ["O", 0.0035, 0.133, 0.7486], ["La", 0.1694, 0.4925, 0.8901], ["O", 0.1557, 0.7425, 0.6834], ["Hf", 0.8635, 0.4148, 0.9067], ["O", 0.607, 0.1695, 0.8638], ["O", 0.9609, 0.6467, 0.7827], ["O", 0.0801, 0.6286, 0.6078], ["Hf", 0.4651, 0.0543, 0.7163], ["O", 0.0313, 0.0287, 0.4913], ["Hf", 0.3656, 0.6552, 0.8117], ["O", 0.3913, 0.6309, 0.8757], ["O", 0.3615, 0.4281, 0.6488], ["O", 0.6201, 0.6755, 0.886], ["O", 0.5521, 0.838, 0.5759], ["O", 0.2069, 0.1654, 0.6182], ["La", 0.1545, 0.4906, 0.6691], ["O", 0.8686, 0.877, 0.4611], ["O", 0.1829, 0.8773, 0.5945], ["O", 0.8624, 0.3835, 0.4519], ["O", 0.6044, 0.6215, 0.9896], ["O", 0.7052, 0.931, 0.6409], ["O", 0.3803, 0.3634, 0.4557], ["Hf", 0.476, 0.4665, 0.5952], ["O", 0.3353, 0.3499, 0.8729], ["O", 0.0461, 0.3541, 0.9321], ["O", 0.954, 0.8317, 0.9741], ["O", 0.8693, 0.3667, 0.7895], ["O", 0.8927, 0.7112, 0.673], ["La", 0.1607, 0.5606, 0.5451], ["O", 0.4827, 0.8683, 0.7032], ["Hf", 0.7178, 0.2807, 0.8282], ["Hf", 0.7342, 0.3281, 0.6207], ["O", 0.6273, 0.3596, 0.5651], ["O", 0.2554, 0.7015, 0.4917], ["O", 0.6216, 0.1189, 0.982], ["Hf", 0.0575, 0.7945, 0.6282], ["O", 0.9963, 0.5291, 0.4937], ["La", 0.6498, 0.9672, 0.7999], ["O", 0.7194, 0.0793, 0.5751], ["Hf", 0.2774, 0.9494, 0.7972], ["O", 0.6098, 0.5907, 0.5686], ["Hf", 0.3824, 0.2267, 0.6297], ["La", 0.1391, 0.1208, 0.6963], ["O", 0.2674, 0.1875, 0.4923], ["Hf", 0.617, 0.0621, 0.9136], ["La", 0.7319, 0.7276, 0.6086], ["La", 0.2997, 0.142, 0.9005], ["O", 0.787, 0.5459, 0.9469], ["O", 0.9602, 0.4876, 0.7146], ["Hf", 0.027, 0.7485, 0.8363], ["O", 0.6926, 0.5707, 0.7427], ["Hf", 0.8605, 0.0112, 0.6243], ["O", 0.8384, 0.7738, 0.8401], ["La", 0.8082, 0.2152, 0.7294], ["O", 0.6164, 0.3175, 0.7757], ["Hf", 0.315, 0.7837, 0.7099], ["La", 0.8543, 0.1302, 0.5226], ["La", 0.4867, 0.7069, 0.5218], ["La", 0.4926, 0.2308, 0.5166], ["La", 0.9426, 0.8265, 0.7328], ["O", 0.7721, 0.9808, 0.9458], ["O", 0.9889, 0.9584, 0.6686], ["O", 0.1744, 0.6307, 0.832], ["O", 0.9488, 0.5536, 0.8764], ["O", 0.0553, 0.3012, 0.6677], ["O", 0.725, 0.3763, 0.6885], ["O", 0.5458, 0.505, 0.4858], ["O", 0.5375, 0.0389, 0.4855], ["O", 0.6352, 0.0853, 0.7296], ["O", 0.7195, 0.6992, 0.4912], ["Hf", 0.5935, 0.7284, 0.7252], ["O", 0.447, 0.0164, 0.7814], ["O", 0.2427, 0.1153, 0.8221], ["O", 0.2769, 0.768, 0.7701], ["O", 0.1075, 0.363, 0.8248], ["O", 0.7925, 0.1218, 0.8024], ["O", 0.4524, 0.9979, 0.9146], ["O", 0.8639, 0.2602, 0.8722], ["O", 0.4595, 0.771, 0.9537], ["O", 0.2216, 0.9784, 0.9529], ["O", 0.1141, 0.6401, 0.9819], ["O", 0.8479, 0.3192, 0.9672], ["La", 0.7257, 0.608, 0.8177], ["O", 0.6426, 0.6483, 0.6687], ["Hf", 0.8069, 0.5462, 0.6885], ["O", 0.4696, 0.2615, 0.9483], ["La", 0.7483, 0.4812, 0.5223], ["O", 0.6965, 0.4316, 0.8687], ["O", 0.2715, 0.9692, 0.7269], ["O", 0.3859, 0.328, 0.5718], ["O", 0.6386, 0.9098, 0.8781], ["O", 0.0828, 0.8913, 0.8015], ["La", 0.5226, 0.4205, 0.7172], ["Hf", 0.0207, 0.4706, 0.777], ["Hf", 0.4829, 0.8011, 0.8914], ["O", 0.0934, 0.083, 0.8893], ["O", 0.1787, 0.4331, 0.7454], ["O", 0.7064, 0.2549, 0.4857], ["O", 0.908, 0.8536, 0.5938], ["O", 0.7376, 0.8313, 0.7473], ["O", 0.5542, 0.3136, 0.639], ["O", 0.8432, 0.1899, 0.6456], ["Hf", 0.5683, 0.9993, 0.5997], ["O", 0.4728, 0.0679, 0.6499], ["O", 0.3804, 0.873, 0.4593], ["La", 0.3001, 0.321, 0.7963], ["O", 0.36, 0.8519, 0.8442], ["La", 0.8037, 0.7646, 0.9144], ["La", 0.0055, 0.1589, 0.8261], ["La", 0.2022, 0.0394, 0.553], ["O", 0.0097, 0.1292, 0.9706], ["O", 0.3671, 0.5853, 0.5658], ["O", 0.803, 0.4974, 0.6235], ["O", 0.0182, 0.8333, 0.8941]]}, "structure_after_r2scan": {"lattice_angstrom": [[10.99, 0.0, 0.0], [0.0, 10.99, 0.0], [0.0, 0.0, 31.093]], "sites_fractional": [["Si", 0.976, 0.9831, 0.4458], ["Si", 0.2781, 0.2593, 0.4432], ["Si", 0.9745, 0.4919, 0.4436], ["Si", 0.2825, 0.7732, 0.4435], ["Si", 0.4882, 0.9863, 0.4421], ["Si", 0.7632, 0.2846, 0.4366], ["Si", 0.4803, 0.4794, 0.4399], ["Si", 0.7724, 0.7716, 0.448], ["Ge", 0.1228, 0.3717, 0.4046], ["Si", 0.3802, 0.1245, 0.397], ["Ge", 0.1236, 0.8738, 0.4032], ["Si", 0.3784, 0.6294, 0.3985], ["Ge", 0.6179, 0.3788, 0.3931], ["Si", 0.8755, 0.1281, 0.4005], ["Ge", 0.627, 0.869, 0.4009], ["Si", 0.8778, 0.6364, 0.3999], ["Si", 0.0016, 0.2499, 0.3552], ["Ge", 0.2485, 0.0004, 0.3543], ["Si", 0.0029, 0.7517, 0.3542], ["Ge", 0.2482, 0.4997, 0.3554], ["Si", 0.4982, 0.2463, 0.3512], ["Ge", 0.7499, 0.0014, 0.3546], ["Si", 0.5028, 0.7488, 0.3534], ["Ge", 0.7548, 0.5091, 0.353], ["Si", 0.1236, 0.1264, 0.3093], ["Si", 0.3764, 0.3736, 0.3093], ["Si", 0.1236, 0.6264, 0.3093], ["Si", 0.3764, 0.8736, 0.3093], ["Si", 0.6236, 0.1264, 0.3093], ["Si", 0.8764, 0.3736, 0.3093], ["Si", 0.6236, 0.6264, 0.3093], ["Si", 0.8764, 0.8736, 0.3093], ["Si", 0.9986, 0.0014, 0.2661], ["Si", 0.2514, 0.2486, 0.2661], ["Si", 0.9986, 0.5014, 0.2661], ["Si", 0.2514, 0.7486, 0.2661], ["Si", 0.4986, 0.0014, 0.2661], ["Si", 0.7514, 0.2486, 0.2661], ["Si", 0.4986, 0.5014, 0.2661], ["Si", 0.7514, 0.7486, 0.2661], ["Ge", 0.1236, 0.3736, 0.2219], ["Si", 0.3764, 0.1264, 0.2219], ["Ge", 0.1236, 0.8736, 0.2219], ["Si", 0.3764, 0.6264, 0.2219], ["Ge", 0.6236, 0.3736, 0.2219], ["Si", 0.8764, 0.1264, 0.2219], ["Ge", 0.6236, 0.8736, 0.2219], ["Si", 0.8764, 0.6264, 0.2219], ["Si", 0.9986, 0.2486, 0.1767], ["Ge", 0.2514, 0.0014, 0.1767], ["Si", 0.9986, 0.7486, 0.1767], ["Ge", 0.2514, 0.5014, 0.1767], ["Si", 0.4986, 0.2486, 0.1767], ["Ge", 0.7514, 0.0014, 0.1767], ["Si", 0.4986, 0.7486, 0.1767], ["Ge", 0.7514, 0.5014, 0.1767], ["Si", 0.1236, 0.1264, 0.1325], ["Si", 0.3764, 0.3736, 0.1325], ["Si", 0.1236, 0.6264, 0.1325], ["Si", 0.3764, 0.8736, 0.1325], ["Si", 0.6236, 0.1264, 0.1325], ["Si", 0.8764, 0.3736, 0.1325], ["Si", 0.6236, 0.6264, 0.1325], ["Si", 0.8764, 0.8736, 0.1325], ["Si", 0.002, 0.9986, 0.089], ["Si", 0.2472, 0.2515, 0.0862], ["Si", 0.9983, 0.4987, 0.0892], ["Si", 0.2503, 0.7497, 0.0935], ["Si", 0.4954, 0.0047, 0.0879], ["Si", 0.7571, 0.2498, 0.0849], ["Si", 0.4985, 0.4975, 0.0878], ["Si", 0.7494, 0.752, 0.0896], ["Ge", 0.1155, 0.376, 0.0402], ["Si", 0.3659, 0.1217, 0.042], ["Ge", 0.1323, 0.8723, 0.0491], ["Si", 0.3709, 0.6335, 0.0489], ["Ge", 0.6186, 0.3666, 0.0402], ["Si", 0.8905, 0.1171, 0.0392], ["Ge", 0.6154, 0.8682, 0.0434], ["Si", 0.8763, 0.6289, 0.0478], ["Si", 0.9964, 0.2999, 0.9802], ["Ge", 0.2991, 0.9405, 0.0031], ["Si", 0.0187, 0.7359, 0.0067], ["Ge", 0.231, 0.5348, 0.0021], ["Si", 0.5093, 0.2206, 0.9959], ["Ge", 0.7368, 0.0075, 0.001], ["Si", 0.4974, 0.7315, 0.0002], ["Ge", 0.7321, 0.524, 0.0027], ["O", 0.307, 0.4995, 0.9536], ["O", 0.5306, 0.7271, 0.7912], ["Hf", 0.0295, 0.9767, 0.9399], ["O", 0.4174, 0.114, 0.572], ["La", 0.5106, 0.5022, 0.9167], ["O", 0.8538, 0.3105, 0.5658], ["O", 0.3573, 0.2353, 0.7197], ["Hf", 0.0134, 0.2774, 0.6042], ["O", 0.398, 0.497, 0.7882], ["O", 0.9753, 0.1026, 0.58], ["O", 0.4115, 0.6508, 0.7112], ["O", 0.1075, 0.3988, 0.5769], ["O", 0.0073, 0.1779, 0.7505], ["La", 0.1729, 0.4967, 0.8911], ["O", 0.146, 0.7575, 0.6824], ["Hf", 0.8601, 0.4219, 0.9094], ["O", 0.6, 0.1701, 0.8627], ["O", 0.9605, 0.6514, 0.783], ["O", 0.075, 0.639, 0.6063], ["Hf", 0.4537, 0.0738, 0.7191], ["O", 0.0194, 0.044, 0.4909], ["Hf", 0.3565, 0.6593, 0.81], ["O", 0.3918, 0.6303, 0.8736], ["O", 0.3471, 0.434, 0.6443], ["O", 0.6158, 0.6809, 0.8844], ["O", 0.5461, 0.8601, 0.5763], ["O", 0.1891, 0.1774, 0.6148], ["La", 0.1476, 0.5068, 0.6698], ["O", 0.8647, 0.888, 0.4601], ["O", 0.1686, 0.8878, 0.5916], ["O", 0.8603, 0.3934, 0.4508], ["O", 0.5917, 0.6167, 0.9915], ["O", 0.694, 0.947, 0.643], ["O", 0.3806, 0.3706, 0.4543], ["Hf", 0.4694, 0.4792, 0.592], ["O", 0.3146, 0.3459, 0.8723], ["O", 0.0597, 0.3439, 0.9354], ["O", 0.9424, 0.8283, 0.9753], ["O", 0.8519, 0.3851, 0.794], ["O", 0.8874, 0.7106, 0.6706], ["La", 0.1602, 0.5718, 0.5428], ["O", 0.4746, 0.8835, 0.7055], ["Hf", 0.7093, 0.29, 0.8305], ["Hf", 0.718, 0.3233, 0.6177], ["O", 0.6145, 0.3723, 0.5618], ["O", 0.2596, 0.7098, 0.4895], ["O", 0.6149, 0.1157, 0.9819], ["Hf", 0.0485, 0.8033, 0.6268], ["O", 0.9958, 0.5397, 0.4919], ["La", 0.6431, 0.9807, 0.799], ["O", 0.6937, 0.1138, 0.5823], ["Hf", 0.2682, 0.9564, 0.7981], ["O", 0.6045, 0.6048, 0.5674], ["Hf", 0.3647, 0.2412, 0.6206], ["La", 0.132, 0.141, 0.6971], ["O", 0.2678, 0.1899, 0.489], ["Hf", 0.6018, 0.0658, 0.913], ["La", 0.7202, 0.7444, 0.6077], ["La", 0.2782, 0.1574, 0.905], ["O", 0.7578, 0.5439, 0.946], ["O", 0.9323, 0.4804, 0.7153], ["Hf", 0.0234, 0.7569, 0.837], ["O", 0.6802, 0.5783, 0.74], ["Hf", 0.853, 0.0247, 0.6285], ["O", 0.8355, 0.7687, 0.8415], ["La", 0.7995, 0.2429, 0.7313], ["O", 0.6135, 0.3349, 0.778], ["Hf", 0.3063, 0.7997, 0.7093], ["La", 0.8291, 0.1231, 0.5243], ["La", 0.4878, 0.7227, 0.5206], ["La", 0.4904, 0.2372, 0.5144], ["La", 0.9364, 0.8224, 0.7315], ["O", 0.7678, 0.9814, 0.9443], ["O", 0.9792, 0.9707, 0.6715], ["O", 0.17, 0.642, 0.834], ["O", 0.9491, 0.5594, 0.8843], ["O", 0.0568, 0.3217, 0.6639], ["O", 0.7004, 0.3822, 0.6852], ["O", 0.5435, 0.5169, 0.485], ["O", 0.5484, 0.0424, 0.485], ["O", 0.6249, 0.1045, 0.7299], ["O", 0.7195, 0.7116, 0.4918], ["Hf", 0.5832, 0.7379, 0.7245], ["O", 0.4371, 0.0263, 0.7835], ["O", 0.2254, 0.1141, 0.8277], ["O", 0.2688, 0.7764, 0.7691], ["O", 0.0932, 0.3699, 0.8237], ["O", 0.7882, 0.1338, 0.8021], ["O", 0.4386, 0.0003, 0.9141], ["O", 0.8558, 0.2684, 0.8751], ["O", 0.4626, 0.7615, 0.9501], ["O", 0.1998, 0.9895, 0.9563], ["O", 0.1086, 0.6378, 0.9814], ["O", 0.8599, 0.352, 0.9739], ["La", 0.7172, 0.6079, 0.8147], ["O", 0.6342, 0.663, 0.6671], ["Hf", 0.7886, 0.5486, 0.6844], ["O", 0.4698, 0.2614, 0.9476], ["La", 0.7488, 0.4885, 0.5232], ["O", 0.6921, 0.4404, 0.8706], ["O", 0.2592, 0.9834, 0.7286], ["O", 0.3742, 0.3465, 0.5654], ["O", 0.6298, 0.9157, 0.877], ["O", 0.0715, 0.8988, 0.8012], ["La", 0.5022, 0.4258, 0.7187], ["Hf", 0.0088, 0.4746, 0.7754], ["Hf", 0.476, 0.8075, 0.889], ["O", 0.0613, 0.1043, 0.8991], ["O", 0.1663, 0.4505, 0.7434], ["O", 0.7055, 0.2617, 0.4846], ["O", 0.8955, 0.8694, 0.5951], ["O", 0.7297, 0.8373, 0.7477], ["O", 0.5369, 0.3119, 0.6338], ["O", 0.8427, 0.2044, 0.6476], ["Hf", 0.5523, 0.0156, 0.6058], ["O", 0.4365, 0.0833, 0.6523], ["O", 0.3862, 0.8798, 0.4573], ["La", 0.2855, 0.3206, 0.7961], ["O", 0.3496, 0.8527, 0.8433], ["La", 0.7969, 0.7616, 0.914], ["La", 0.9963, 0.1663, 0.8286], ["La", 0.1823, 0.0508, 0.5499], ["O", 0.9813, 0.1478, 0.9917], ["O", 0.3641, 0.6032, 0.5647], ["O", 0.7874, 0.4962, 0.62], ["O", 0.015, 0.8479, 0.8947]]}, "definitions": "The barrier for holes is the channel's valence edge less the insulator's, and that for electrons is the insulator's conduction edge less the channel's. By our own rule, the glass's valence edge passes over one filled level for every 20 anions, which in oxides usually puts it 0.2 to 0.7 eV under the highest, and with nitrogen can put it further. Its conduction edge passes over up to as many empty levels that are spread over fewer than ten atoms.", "run_times": ["r²SCAN and HSE06 on the channel's crystal in our DFT code (8 atoms): 120 s on 16 vCPUs (Intel Xeon).", "melt, quench and vibrations of the glass with PET-MAD, 6 runs (99 atoms): 818 to 2,254 s each on 4 vCPUs (AMD EPYC, Intel Xeon).", "r²SCAN relaxation of the glass in our DFT code, 6 runs (99 atoms): 129 to 934 s each on 16 vCPUs (AMD EPYC, Intel Xeon).", "levels of the glass in our DFT code, once with HSE06 and twice with dielectric-dependent PBE0, 6 runs (99 atoms): 466 to 1,230 s each on 16 vCPUs (AMD EPYC, Intel Xeon).", "melt and quench of the insulator on the channel with PET-MAD, 10 runs (214 atoms): 707 to 1,330 s each on 16 vCPUs (AMD EPYC, Intel Xeon).", "r²SCAN relaxation of the stack in our DFT code, 10 runs (214 atoms): 300 to 635 s each on 16 vCPUs (AMD EPYC, Intel Xeon)."]}